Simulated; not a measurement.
{"formula": "NiPtRhO6", "space_group": "P-31c", "property": "plasma frequency and Fermi velocity", "method": {"name": "r²SCAN+U (U = 2.4 eV on Ni)", "program": "The DFT code and BoltzTraP2 26.3.1", "known_error": "In our tests on 28 metals, its plasma frequencies missed the measured ones by 13% in the median and were mostly too high, most of all in the magnets Fe and FeSn, at 1.7 and 2.6 times the measured."}, "notes": ["BoltzTraP2 interpolated the bands from 988 irreducible k-points. The sums over the Fermi surface are at 300 K, without spin–orbit coupling. The plasma frequency is Drude's, unscreened. All electrons are taken to have one mean free path λ, which isn't calculated. Correlations that make electrons heavier are left out.", "These figures depend on the U, and this method can leave a real Mott insulator metallic.", "These are the figures of the magnetic order that is given, and can change much with that order.", "The remaining notes are on the crystal's structure and ground state.", "The magnetic orders were compared without spin–orbit coupling, which is strong on Rh, and can change which is lowest.", "r²SCAN+U can choose the wrong magnetic order, or give one to a crystal that really has none."], "caution": "The crystal's structure or ground state is in some doubt; see the notes after the results.", "structure": {"cell": {"a": 5.066, "c": 8.521}, "sites": [["Ni", "2b", 0, 0, 0], ["Pt", "2c", "1/3", "2/3", 0.25], ["Rh", "2d", "2/3", "1/3", 0.25], ["O", "12i", 0.0035, 0.3503, 0.6255]], "relaxed_in": "r²SCAN+U (U = 2.4 eV on Ni)", "starting_structure": "a calculated one from the Alexandria database"}, "values": {"plasma_frequency_eV": 1.28, "rms_fermi_velocity_1e5_m_per_s": 1.46, "resistivity_times_mean_free_path_1e-16_ohm_m2": 47.0, "lowest_plasma_frequency_eV": 1.27, "highest_plasma_frequency_eV": 1.31, "resistivity_times_mean_free_path_along_best_axis_1e-16_ohm_m2": 43.8, "resistivity_times_mean_free_path_along_worst_axis_1e-16_ohm_m2": 48.7, "spin_polarisation_of_current_percent": -100}, "ground_state": {"method": "r²SCAN+U", "program": "dft", "energy_above_hull_meV_per_atom": 100, "magnetic_order": "ferrimagnetic", "kind_of_order_is_decided_in_this_method": false}, "notes_on_the_results": {"notes": ["The plasma frequency is 1.27 eV in the ab plane and 1.31 along c, with a root mean square of 1.28.", "The resistivity times λ is 48.7 × 10⁻¹⁶ Ω m² in the ab plane and 43.8 along c, with a harmonic mean of 47.0.", "The mean plasma frequency is 0.00 eV for the majority spin and 1.28 eV for the minority spin, which add in squares. In these sums the two spins have 0.00 and 0.31 states per eV and atom. With one relaxation time, the current's spin polarisation is 100%, in favour of the minority spin.", "The remaining notes are on the crystal's structure and ground state.", "The magnetic order is undecided, since the lowest states are too close to rank with confidence.", "The Ni and Rh ions lie on a symmetry axis and, by a rough count from the net moment, may have their d level partly filled, and no run started from a Jahn–Teller distortion that alternates from ion to ion. So r²SCAN+U could have missed a gap that needs such a distortion, or an order of the orbitals or charges.", "The crystal comes out as a metal with its U, which suits insulators: a U favours moments, and an order of charges or orbitals that would open a gap can be missed."]}, "run_times": {"this_property": ["r²SCAN+U single point with band energies, 8 runs (18 atoms, 600 k-points, spin-polarised): from 15 s (bands at 62 k-points) to 41 s (bands at 320 k-points) on 16 vCPUs (AMD EPYC), summing to 4.0 min.", "BoltzTraP2, band interpolation and Boltzmann transport, 4 runs (18 atoms, 13 bands): from 7 s (62 irreducible k-points) to 16 s (988 irreducible k-points) on 4 vCPUs (AMD EPYC), summing to 39 s.", "Together these used 67 vCPU-minutes."]}}